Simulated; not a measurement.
{"material": "amorphous SiO₂/largely crystalline HfO₂ with an oxide layer of 50% Ge and 50% Mo", "family": "dipole layers between amorphous silica and largely crystalline hafnia", "design": {"dopant": "Mo", "codopant": "Ge", "share": 50}, "added_cations_1e14_per_cm2": {"Ge": 3.63, "Mo": 3.63}, "method": "Learned potentials made this structure. NEP89 quenched the two films, and PET-MAD relaxed them, and then, with every mass set to 25 u, melted the middle of the stack at 5000 K, held it at 3200 K for 4.5 ps, cooled it to 1400 K in 9 ps and then to 100 K, and relaxed it. r²SCAN at 500 eV (PAW, Γ point, dipole correction) then relaxed it for up to 12 steps, towards 0.12 eV/Å. Atoms tagged 0 stayed where the potentials put them, and those tagged 2 moved as one body. The undoped stacks' and crystalline oxides' values were calculated beforehand in the DFT code, with the same PAW files. A threshold shift is the vacuum step of a blank, which is the same stack with a layer of HfO₂, less this stack's.", "check_against_measurements": "This method missed its check: for six elements, differences between mean shifts were 0.32 V off, where 0.25 was allowed and predicting no change gives 0.44. That supports a large change's direction, and not its size. The other quantities are unchecked. No measured shift was compared for Ge. No measured shift was compared for Mo.", "limits": "There is no silicon channel, gate metal or fixed charge, and the layer was put at the interface by hand. The potentials have no explicit long-range electrostatics. PET-MAD's energies favour large dipoles more than r²SCAN's do, so it probably exaggerates differences between layers. The slab's free faces can set its gap. The melt's height is fixed by an assumed volume for each oxide, which the added thickness mostly repeats.", "note": "This is one small glass. Its step scatters from glass to glass by 0.6 to 1.2 V, depending on the layer, so only the mean of many is a prediction. A state's shares are as the DFT code divides it among the atoms, and another division would give other shares.", "zero_of_the_shifts": "The blank only adds HfO₂ to HfO₂, which should shift nothing, yet its vacuum step lies 0.26 ± 0.05 V from that of the stack with no layer, for an unknown cause. So the zero of these shifts is unsure by about that much, and those from the blank were mostly more negative than the measured ones.", "threshold_shift_of_all_cells_V": {"mean": -0.362, "standard_error": 0.067, "cells": 127, "mean_from_the_stack_with_no_layer": -0.097}, "r2SCAN": {"vacuum_step_hafnia_less_silica_eV": -1.112, "slab_gap_eV": 1.769, "highest_filled_state_shares": {"Si": 0.0, "O": 0.94, "Hf": 0.06, "Ge": 0.0, "Mo": 0.0}, "lowest_empty_state_shares": {"Si": 0.0, "O": 0.37, "Hf": 0.02, "Ge": 0.03, "Mo": 0.58}, "threshold_shift_V": -0.049, "largest_force_left_eV_per_angstrom": 0.115, "dopants": {"Ge": {"effective_coordination_number": 3.96, "oxygen_bond_angstrom": 1.758, "share_of_its_oxygens_on_Si": 0.15, "share_of_its_oxygens_on_Hf": 0.38}, "Mo": {"effective_coordination_number": 4.21, "oxygen_bond_angstrom": 1.811, "share_of_its_oxygens_on_Si": 0.0, "share_of_its_oxygens_on_Hf": 0.65}}, "Si_O_Si_bridges": 47, "oxygens_on_one_Si": 2, "O_O_bonds": 0}, "structure_from_the_learned_potentials": {"cell_angstrom": [10.5, 10.5, 31.0], "elements": "Si Si O O Si O Si O Si Si O O O O O O Si O O Si O O Si O O O O O Si O O O O Si O O Si Si O O Si O Si Si O O Si Si O O O O O O Si O O O O O O O Si O O Si O Si Si O O Si O O O O O O Hf O Hf O O O Hf O O O O O O O Hf O O Hf O O O Hf O Hf Hf Hf Hf O Hf O Hf Hf O Hf O O O O O Hf O O Hf Hf O O Hf Hf O O O O O O O O O Hf Hf O O O Hf O Hf Hf O Ge O O Mo Mo O Mo O O Mo O O O O Ge O O O O O O O Ge O Ge O O", "tags": "0101000011100001110111100100111111100110000111000101011000111001111011102221111221112111112212221111212212212112212121122121211112111222112111121111111111111111111111111111", "positions_angstrom": [[4.026, 0.804, 6.465], [8.138, 3.908, 12.063], [7.85, 9.579, 5.619], [7.67, 6.709, 10.234], [6.425, 9.243, 6.376], [7.815, 1.216, 8.832], [9.622, 6.257, 6.294], [5.628, 2.714, 9.112], [4.762, 7.906, 11.188], [2.831, 2.416, 11.143], [1.393, 5.451, 11.953], [0.784, 2.546, 5.774], [5.471, 4.987, 5.825], [0.204, 5.222, 5.593], [9.85, 6.064, 7.912], [5.305, 7.728, 9.653], [6.964, 2.17, 9.857], [1.85, 9.8, 9.712], [6.724, 6.075, 7.886], [6.322, 6.477, 9.376], [10.462, 4.373, 10.052], [3.696, 3.691, 10.646], [0.522, 4.146, 11.577], [9.876, 7.841, 5.947], [8.093, 5.905, 5.784], [4.437, 9.433, 11.599], [2.8, 4.302, 5.713], [1.184, 4.244, 7.786], [7.476, 6.886, 11.845], [6.428, 1.287, 11.105], [1.63, 6.24, 9.42], [2.28, 1.852, 9.733], [7.462, 2.786, 13.01], [4.702, 4.007, 9.416], [5.576, 5.201, 10.023], [3.598, 0.368, 7.998], [8.024, 10.09, 8.742], [1.898, 6.636, 10.981], [5.955, 7.372, 12.16], [4.524, 2.376, 6.309], [1.084, 0.961, 6.077], [5.212, 10.276, 5.992], [9.383, 9.387, 6.188], [8.71, 9.526, 11.647], [9.706, 3.893, 12.442], [3.669, 1.401, 12.082], [1.238, 4.073, 6.174], [2.177, 0.593, 8.787], [4.113, 4.438, 7.966], [5.918, 0.823, 13.687], [6.049, 7.687, 5.978], [3.421, 7.008, 11.325], [2.629, 0.649, 5.596], [7.95, 9.483, 10.22], [7.006, 1.284, 12.612], [6.734, 9.429, 7.978], [9.28, 9.691, 7.794], [1.032, 0.646, 7.665], [7.83, 3.402, 10.52], [1.488, 2.893, 11.886], [0.932, 7.881, 11.268], [10.432, 10.447, 5.495], [4.257, 4.004, 6.408], [8.167, 0.155, 12.658], [7.661, 5.405, 12.466], [1.131, 9.46, 11.12], [10.166, 10.075, 11.25], [0.467, 5.274, 8.806], [3.53, 10.346, 12.596], [8.533, 8.043, 12.306], [1.969, 10.025, 12.355], [6.55, 6.152, 6.291], [5.402, 9.784, 24.693], [7.867, 8.365, 23.35], [2.852, 9.908, 24.806], [3.549, 7.948, 18.794], [6.097, 3.813, 20.009], [0.1, 1.156, 22.777], [10.351, 8.251, 20.686], [10.375, 9.936, 24.849], [9.703, 1.362, 24.496], [0.274, 0.075, 16.114], [0.132, 8.326, 22.84], [3.401, 5.74, 15.798], [9.47, 4.699, 24.363], [3.824, 2.855, 20.903], [1.215, 9.935, 21.072], [9.224, 0.677, 18.45], [5.289, 4.816, 22.729], [0.167, 4.725, 22.676], [2.963, 6.566, 24.734], [7.891, 4.513, 23.179], [4.878, 1.144, 20.581], [0.467, 3.024, 24.642], [8.336, 6.391, 24.824], [6.623, 9.97, 23.123], [1.101, 2.799, 21.093], [2.378, 4.713, 19.915], [6.256, 6.327, 20.977], [2.467, 9.927, 18.963], [5.431, 1.309, 22.887], [7.879, 6.571, 19.753], [4.106, 8.248, 24.244], [1.796, 3.02, 23.117], [7.031, 8.097, 16.954], [2.619, 8.275, 22.83], [1.508, 9.971, 23.2], [8.798, 7.09, 21.385], [4.158, 1.062, 24.497], [10.447, 1.061, 20.634], [8.897, 8.348, 19.098], [9.528, 8.04, 24.401], [0.276, 6.451, 24.705], [5.37, 8.247, 22.637], [2.697, 4.813, 22.889], [8.531, 4.597, 20.236], [5.684, 1.752, 25.505], [4.956, 8.086, 20.654], [6.332, 9.997, 21.097], [8.554, 2.971, 25.205], [6.832, 6.34, 23.306], [0.445, 4.87, 20.563], [7.942, 0.881, 23.775], [2.45, 1.44, 15.058], [4.226, 4.949, 24.398], [10.212, 7.32, 17.67], [1.098, 6.683, 21.173], [7.24, 9.984, 17.513], [8.065, 0.841, 15.492], [3.383, 3.026, 24.567], [3.784, 9.874, 14.134], [0.19, 3.552, 18.899], [1.222, 1.056, 19.058], [5.455, 6.778, 24.68], [2.636, 1.157, 22.975], [1.59, 6.475, 23.136], [4.401, 4.896, 20.864], [5.121, 7.358, 16.721], [5.915, 4.304, 25.184], [3.724, 1.25, 18.925], [2.359, 2.773, 19.234], [9.127, 10.034, 20.926], [7.637, 10.001, 19.514], [6.744, 2.818, 24.265], [1.766, 6.684, 17.258], [3.498, 0.159, 15.676], [6.593, 1.393, 19.459], [1.145, 6.826, 14.465], [1.607, 5.643, 15.553], [7.662, 3.109, 19.622], [9.145, 8.682, 16.474], [9.198, 0.074, 16.712], [1.458, 4.005, 14.75], [10.324, 5.344, 16.56], [3.766, 6.637, 17.585], [0.844, 8.637, 18.802], [8.076, 6.499, 17.575], [4.518, 5.437, 18.591], [10.089, 6.19, 19.251], [1.554, 2.62, 15.897], [3.873, 9.851, 20.522], [8.659, 2.17, 20.779], [10.307, 2.541, 16.289], [2.355, 3.327, 17.264], [8.172, 3.423, 17.845], [5.101, 0.639, 16.227], [2.807, 9.797, 16.992], [6.408, 0.084, 15.198], [6.413, 8.165, 19.133], [9.864, 3.829, 17.404], [3.708, 6.686, 21.109], [6.681, 8.88, 15.133]]}, "structure_after_r2SCAN": {"cell_angstrom": [10.5, 10.5, 31.0], "elements": "Si Si O O Si O Si O Si Si O O O O O O Si O O Si O O Si O O O O O Si O O O O Si O O Si Si O O Si O Si Si O O Si Si O O O O O O Si O O O O O O O Si O O Si O Si Si O O Si O O O O O O Hf O Hf O O O Hf O O O O O O O Hf O O Hf O O O Hf O Hf Hf Hf Hf O Hf O Hf Hf O Hf O O O O O Hf O O Hf Hf O O Hf Hf O O O O O O O O O Hf Hf O O O Hf O Hf Hf O Ge O O Mo Mo O Mo O O Mo O O O O Ge O O O O O O O Ge O Ge O O", "tags": "0101000011100001110111100100111111100110000111000101011000111001111011102221111221112111112212221111212212212112212121122121211112111222112111121111111111111111111111111111", "positions_angstrom": [[4.026, 0.804, 6.465], [8.126, 3.888, 12.07], [7.85, 9.579, 5.619], [7.65, 6.71, 10.235], [6.425, 9.243, 6.376], [7.815, 1.216, 8.832], [9.622, 6.257, 6.294], [5.628, 2.714, 9.112], [4.743, 7.916, 11.246], [2.806, 2.431, 11.123], [1.352, 5.48, 11.971], [0.784, 2.546, 5.774], [5.471, 4.987, 5.825], [0.204, 5.222, 5.593], [9.85, 6.064, 7.912], [5.293, 7.758, 9.703], [6.956, 2.16, 9.858], [1.834, 9.829, 9.745], [6.724, 6.075, 7.886], [6.299, 6.499, 9.374], [10.444, 4.389, 10.056], [3.696, 3.689, 10.64], [0.5, 4.165, 11.58], [9.876, 7.841, 5.947], [8.093, 5.905, 5.784], [4.424, 9.412, 11.782], [2.8, 4.302, 5.713], [1.184, 4.244, 7.786], [7.462, 6.869, 11.845], [6.408, 1.277, 11.102], [1.635, 6.228, 9.428], [2.262, 1.874, 9.709], [7.452, 2.762, 13.012], [4.702, 4.008, 9.413], [5.552, 5.22, 10.016], [3.598, 0.368, 7.998], [8.024, 10.09, 8.742], [1.872, 6.651, 10.985], [5.942, 7.341, 12.182], [4.524, 2.376, 6.309], [1.084, 0.961, 6.077], [5.212, 10.276, 5.992], [9.383, 9.387, 6.188], [8.674, 9.518, 11.672], [9.692, 3.88, 12.447], [3.607, 1.398, 12.07], [1.238, 4.073, 6.174], [2.177, 0.593, 8.787], [4.113, 4.438, 7.966], [5.797, 0.898, 13.666], [6.049, 7.687, 5.978], [3.39, 7.031, 11.344], [2.629, 0.649, 5.596], [7.958, 9.484, 10.223], [6.95, 1.272, 12.621], [6.734, 9.429, 7.978], [9.28, 9.691, 7.794], [1.032, 0.646, 7.665], [7.818, 3.387, 10.529], [1.477, 2.921, 11.876], [0.889, 7.89, 11.236], [10.432, 10.447, 5.495], [4.257, 4.004, 6.408], [8.07, 0.108, 12.697], [7.65, 5.388, 12.464], [1.091, 9.471, 11.137], [10.132, 10.096, 11.316], [0.467, 5.274, 8.806], [3.463, 10.383, 12.675], [8.512, 8.026, 12.316], [1.928, 9.991, 12.389], [6.55, 6.152, 6.291], [4.964, 10.066, 24.897], [7.429, 8.647, 23.554], [2.414, 10.19, 25.01], [3.134, 8.24, 18.996], [5.733, 4.173, 20.116], [-0.335, 1.453, 22.982], [9.958, 8.545, 20.88], [9.937, 10.218, 25.053], [9.265, 1.643, 24.7], [-0.03, 0.379, 16.414], [-0.301, 8.594, 23.049], [3.034, 6.016, 15.983], [9.032, 4.981, 24.567], [3.468, 3.145, 21.082], [0.79, 10.222, 21.291], [8.852, 0.943, 18.658], [4.86, 5.105, 22.929], [-0.265, 5.006, 22.874], [2.525, 6.847, 24.938], [7.454, 4.795, 23.383], [4.481, 1.422, 20.77], [0.029, 3.306, 24.847], [7.898, 6.673, 25.028], [6.185, 10.251, 23.327], [0.704, 3.083, 21.283], [1.991, 4.984, 20.116], [5.847, 6.626, 21.186], [2.098, 10.218, 19.096], [4.993, 1.591, 23.091], [7.476, 6.846, 19.952], [3.668, 8.529, 24.448], [1.358, 3.302, 23.321], [6.634, 8.384, 17.152], [2.181, 8.556, 23.034], [1.07, 10.253, 23.404], [8.39, 7.385, 21.57], [3.72, 1.343, 24.701], [10.051, 1.354, 20.829], [8.507, 8.633, 19.302], [9.091, 8.322, 24.605], [-0.162, 6.733, 24.909], [4.919, 8.547, 22.837], [2.259, 5.094, 23.094], [8.153, 4.881, 20.419], [5.246, 2.033, 25.709], [4.543, 8.382, 20.842], [5.913, 10.281, 21.288], [8.116, 3.253, 25.409], [6.394, 6.621, 23.511], [0.051, 5.15, 20.751], [7.504, 1.163, 23.979], [2.115, 1.701, 15.195], [3.788, 5.23, 24.602], [9.825, 7.592, 17.867], [0.684, 6.961, 21.371], [6.866, 10.273, 17.705], [7.763, 1.086, 15.648], [2.945, 3.307, 24.772], [3.578, 10.106, 14.278], [-0.165, 3.848, 19.06], [0.853, 1.338, 19.261], [5.017, 7.059, 24.885], [2.198, 1.438, 23.18], [1.152, 6.757, 23.34], [4.01, 5.19, 21.043], [4.705, 7.706, 16.915], [5.477, 4.586, 25.389], [3.357, 1.538, 19.102], [1.981, 3.056, 19.413], [8.718, 10.33, 21.123], [7.244, 10.288, 19.712], [6.306, 3.1, 24.469], [1.376, 7.006, 17.408], [3.225, 0.455, 15.778], [6.204, 1.711, 19.672], [0.812, 7.068, 14.582], [1.251, 5.922, 15.714], [7.277, 3.408, 19.767], [8.783, 8.974, 16.674], [8.861, 0.336, 16.922], [1.116, 4.278, 14.928], [9.974, 5.626, 16.735], [3.357, 6.954, 17.758], [0.458, 8.941, 18.975], [7.694, 6.797, 17.777], [4.093, 5.752, 18.766], [9.705, 6.478, 19.446], [1.205, 2.87, 16.055], [3.449, 10.142, 20.701], [8.28, 2.475, 20.934], [9.957, 2.831, 16.439], [2.006, 3.556, 17.432], [7.813, 3.722, 17.995], [4.826, 1.043, 16.221], [2.58, 10.107, 17.135], [6.134, 0.342, 15.284], [6.015, 8.459, 19.326], [9.504, 4.104, 17.56], [3.304, 6.972, 21.287], [6.347, 9.131, 15.322]]}, "run_times": ["melt and quench of 2 cells with the learned potential PET-MAD, 64 runs (172 atoms): 2,213 to 8,244 s each on 4 vCPUs (AMD EPYC, Intel Xeon).", "r²SCAN relaxation, 128 runs (172 atoms): 115 to 1,035 s each on 16 vCPUs (AMD EPYC, Intel Xeon).", "HSE06 single point, 4 runs (172 atoms): 483 to 725 s each on 16 vCPUs (AMD EPYC, Intel Xeon)."]}